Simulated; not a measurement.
{"material": "amorphous Al₀.₅Hf₀.₅O₁.₅N₀.₁₇ on 4H-SiC", "family": "amorphous insulators on GaN and silicon carbide", "design": {"channel": "4H-SiC", "host": "Al", "guest": "Hf", "share": 0.5, "nitrogen": 0.1}, "what": "one periodic stack of amorphous Al₀.₅Hf₀.₅O₁.₅N₀.₁₇ and 4H-SiC(0001), with two interfaces", "formula": "Al20Hf20C120H24N8O70Si120", "method": "Quenched from the melt with the learned potential PET-MAD, and partly relaxed in r²SCAN with the channel's inner planes held. The barriers use this stack's line-up, HSE06 edges for the channel, and dielectric-dependent PBE0 edges for the vibrating glass. The channel is two mirrored halves, whose backs are capped with hydrogen and face each other across a gap.", "check_against_measurements": {"summary": "Barriers for holes were compared with 18 photoemission values from three groups, mostly of simple oxides on GaN. A change of insulator within one group's values was 0.63 eV off, against 1.03 eV for predicting no change, but among the metal oxides alone it was hardly better than predicting no change. Barriers for electrons failed the same check (1.6 eV off, no better than no change), and oxynitrides, the interface's own dipole and the other properties are unchecked.", "properties": {"barrier for holes": {"bar": "missed, with an error in a change of 0.63 eV, where 0.5 was allowed and predicting no change gives 1.03", "least_change_taken_as_resolved": "0.65 eV"}}, "failed": {"barrier for electrons": "an error in a change of 1.63 eV, against a bar of 0.50 and 1.60 for predicting no change"}}, "known_limit": "Against 12 measured cases on GaN and SiC, ten of this method's conduction edges were within about 0.8 eV, as often high as low. MgO's was about 3 eV too low, and that of an oxide of Al and Ti 1.5 eV too high. So a change in the barrier for electrons between insulators was no better than predicting none.", "caveats": ["By our own rule, a cell is partly crystallised if its cations' strongest Bragg peak is over half a perfect crystal's. Glassy ones have 0.15 to 0.4 of it, and some lie between.", "The hybrid's gaps of these glasses can miss those of real films by about 2 eV either way. Silica's is 9.9 eV against a measured 8.9 (Afanas'ev and Stesmans, 2000), and MgO's barriers on GaN are 2.3 eV for holes and 0.1 for electrons, against a measured 1.2 and 2.8 (Supardan and colleagues, 2019)."], "against_photoemission": "This very pair wasn't compared. In the check's Al₂Hf₂O₇ on 4H-SiC, the insulator's conduction edge over the channel's valence edge is 0.24 eV below one group's measured value, and the barrier for holes is 1.01 eV above one group's measured value. Nitrogen moves the valence edge, and this design may miss by another amount.", "quench_ps": 13.8, "partly_crystallised": false, "strongest_bragg_peak_of_the_cations": 0.291, "barriers_ev": {"electrons": 1.016, "holes": 1.591}, "r2scan_gap_at_one_k_point_ev": 2.37, "largest_force_left_ev_angstrom": 0.121, "structure_from_learned_potential": {"lattice_angstrom": [[9.228, 5.328, 0.0], [-9.228, 5.328, 0.0], [0.0, 0.0, 44.666]], "sites_fractional": [["Si", 0.9932, 0.4941, 0.6142], ["Si", 0.1634, 0.833, 0.613], ["Si", 0.9949, 0.9937, 0.6129], ["Si", 0.1593, 0.3243, 0.6142], ["Si", 0.326, 0.6631, 0.6137], ["Si", 0.3311, 0.1649, 0.6137], ["Si", 0.4954, 0.4958, 0.6123], ["Si", 0.6617, 0.8321, 0.6124], ["Si", 0.4948, 0.9963, 0.6135], ["Si", 0.6657, 0.3329, 0.6125], ["Si", 0.8308, 0.6644, 0.6137], ["Si", 0.8281, 0.161, 0.6138], ["C", 0.1611, 0.6636, 0.6004], ["C", 0.331, 0.9985, 0.5996], ["C", 0.1633, 0.1613, 0.5995], ["C", 0.3276, 0.496, 0.6005], ["C", 0.4943, 0.8299, 0.5992], ["C", 0.4979, 0.3315, 0.5989], ["C", 0.663, 0.6648, 0.6], ["C", 0.8293, 0.9969, 0.5993], ["C", 0.6631, 0.1635, 0.6], ["C", 0.8306, 0.4988, 0.5992], ["C", 0.9966, 0.8296, 0.599], ["C", 0.995, 0.3284, 0.5999], ["Si", 0.1655, 0.666, 0.5575], ["Si", 0.3329, 0.9999, 0.5572], ["Si", 0.1662, 0.1657, 0.5573], ["Si", 0.332, 0.4992, 0.5574], ["Si", 0.4988, 0.8328, 0.557], ["Si", 0.4996, 0.333, 0.5568], ["Si", 0.6662, 0.6664, 0.5572], ["Si", 0.8328, 0.9998, 0.557], ["Si", 0.6662, 0.1661, 0.5573], ["Si", 0.8331, 0.5, 0.5571], ["Si", 0.9996, 0.8327, 0.557], ["Si", 0.999, 0.3323, 0.5575], ["C", 0.1667, 0.5, 0.5432], ["C", 0.3333, 0.8333, 0.5432], ["C", 0.1667, 1.0, 0.5432], ["C", 0.3333, 0.3333, 0.5432], ["C", 0.5, 0.6667, 0.5432], ["C", 0.5, 0.1667, 0.5432], ["C", 0.6667, 0.5, 0.5432], ["C", 0.8333, 0.8333, 0.5432], ["C", 0.6667, 1.0, 0.5432], ["C", 0.8333, 0.3333, 0.5432], ["C", 0.0, 0.6667, 0.5432], ["C", 0.0, 0.1667, 0.5432], ["Si", 0.1667, 0.5, 0.5008], ["Si", 0.3333, 0.8333, 0.5008], ["Si", 0.1667, 1.0, 0.5008], ["Si", 0.3333, 0.3333, 0.5008], ["Si", 0.5, 0.6667, 0.5008], ["Si", 0.5, 0.1667, 0.5008], ["Si", 0.6667, 0.5, 0.5008], ["Si", 0.8333, 0.8333, 0.5008], ["Si", 0.6667, 1.0, 0.5008], ["Si", 0.8333, 0.3333, 0.5008], ["Si", 0.0, 0.6667, 0.5008], ["Si", 0.0, 0.1667, 0.5008], ["C", 0.1667, 0.6667, 0.4867], ["C", 0.3333, 0.0, 0.4867], ["C", 0.1667, 0.1667, 0.4867], ["C", 0.3333, 0.5, 0.4867], ["C", 0.5, 0.8333, 0.4867], ["C", 0.5, 0.3333, 0.4867], ["C", 0.6667, 0.6667, 0.4867], ["C", 0.8333, 0.0, 0.4867], ["C", 0.6667, 0.1667, 0.4867], ["C", 0.8333, 0.5, 0.4867], ["C", 0.0, 0.8333, 0.4867], ["C", 0.0, 0.3333, 0.4867], ["Si", 0.1667, 0.6667, 0.4444], ["Si", 0.3333, 0.0, 0.4444], ["Si", 0.1667, 0.1667, 0.4444], ["Si", 0.3333, 0.5, 0.4444], ["Si", 0.5, 0.8333, 0.4444], ["Si", 0.5, 0.3333, 0.4444], ["Si", 0.6667, 0.6667, 0.4444], ["Si", 0.8333, 0.0, 0.4444], ["Si", 0.6667, 0.1667, 0.4444], ["Si", 0.8333, 0.5, 0.4444], ["Si", 0.0, 0.8333, 0.4444], ["Si", 0.0, 0.3333, 0.4444], ["C", 1.0, 0.5, 0.4305], ["C", 0.1667, 0.8333, 0.4305], ["C", 0.0, 0.0, 0.4305], ["C", 0.1667, 0.3333, 0.4305], ["C", 0.3333, 0.6667, 0.4305], ["C", 0.3333, 0.1667, 0.4305], ["C", 0.5, 0.5, 0.4305], ["C", 0.6667, 0.8333, 0.4305], ["C", 0.5, 1.0, 0.4305], ["C", 0.6667, 0.3333, 0.4305], ["C", 0.8333, 0.6667, 0.4305], ["C", 0.8333, 0.1667, 0.4305], ["Si", 1.0, 0.5, 0.3881], ["Si", 0.1667, 0.8333, 0.3881], ["Si", 0.0, 0.0, 0.3881], ["Si", 0.1667, 0.3333, 0.3881], ["Si", 0.3333, 0.6667, 0.3881], ["Si", 0.3333, 0.1667, 0.3881], ["Si", 0.5, 0.5, 0.3881], ["Si", 0.6667, 0.8333, 0.3881], ["Si", 0.5, 1.0, 0.3881], ["Si", 0.6667, 0.3333, 0.3881], ["Si", 0.8333, 0.6667, 0.3881], ["Si", 0.8333, 0.1667, 0.3881], ["C", 0.1667, 0.6667, 0.3739], ["C", 0.3333, 0.0, 0.3739], ["C", 0.1667, 0.1667, 0.3739], ["C", 0.3333, 0.5, 0.3739], ["C", 0.5, 0.8333, 0.3739], ["C", 0.5, 0.3333, 0.3739], ["C", 0.6667, 0.6667, 0.3739], ["C", 0.8333, 0.0, 0.3739], ["C", 0.6667, 0.1667, 0.3739], ["C", 0.8333, 0.5, 0.3739], ["C", 0.0, 0.8333, 0.3739], ["C", 0.0, 0.3333, 0.3739], ["H", 0.1667, 0.6667, 0.35], ["H", 0.3333, 0.0, 0.35], ["H", 0.1667, 0.1667, 0.35], ["H", 0.3333, 0.5, 0.35], ["H", 0.5, 0.8333, 0.35], ["H", 0.5, 0.3333, 0.35], ["H", 0.6667, 0.6667, 0.35], ["H", 0.8333, 0.0, 0.35], ["H", 0.6667, 0.1667, 0.35], ["H", 0.8333, 0.5, 0.35], ["H", 0.0, 0.8333, 0.35], ["H", 0.0, 0.3333, 0.35], ["Si", 0.0049, 0.5085, 0.0011], ["Si", 0.177, 0.8432, 0.9986], ["Si", 0.0054, 0.0082, 0.9996], ["Si", 0.1727, 0.3438, 0.0012], ["Si", 0.34, 0.6786, 0.9986], ["Si", 0.3401, 0.1748, 0.0004], ["Si", 0.5066, 0.512, 0.0004], ["Si", 0.6693, 0.8404, 0.0006], ["Si", 0.5053, 0.0106, 0.9981], ["Si", 0.6748, 0.3438, 0.999], ["Si", 0.84, 0.6761, 0.0005], ["Si", 0.8436, 0.1781, 0.9971], ["C", 0.1719, 0.6733, 0.0135], ["C", 0.3404, 0.0091, 0.0142], ["C", 0.1718, 0.1748, 0.0137], ["C", 0.3388, 0.5103, 0.0141], ["C", 0.5043, 0.8431, 0.0136], ["C", 0.5078, 0.3431, 0.0135], ["C", 0.6723, 0.6753, 0.0147], ["C", 0.8373, 0.0085, 0.013], ["C", 0.6741, 0.1755, 0.0119], ["C", 0.8381, 0.5074, 0.0142], ["C", 0.0079, 0.8421, 0.0137], ["C", 0.0048, 0.3411, 0.0143], ["Si", 0.1678, 0.6678, 0.056], ["Si", 0.3345, 0.0013, 0.0561], ["Si", 0.1673, 0.1675, 0.0562], ["Si", 0.3342, 0.5021, 0.0564], ["Si", 0.5004, 0.8351, 0.056], ["Si", 0.5017, 0.3349, 0.0561], ["Si", 0.6675, 0.6681, 0.0566], ["Si", 0.8338, 0.0017, 0.0558], ["Si", 0.6679, 0.1679, 0.0554], ["Si", 0.8338, 0.5009, 0.0565], ["Si", 0.0017, 0.835, 0.056], ["Si", 0.0004, 0.3342, 0.0564], ["C", 0.1667, 0.5, 0.0703], ["C", 0.3333, 0.8333, 0.0703], ["C", 0.1667, 1.0, 0.0703], ["C", 0.3333, 0.3333, 0.0703], ["C", 0.5, 0.6667, 0.0703], ["C", 0.5, 0.1667, 0.0703], ["C", 0.6667, 0.5, 0.0703], ["C", 0.8333, 0.8333, 0.0703], ["C", 0.6667, 1.0, 0.0703], ["C", 0.8333, 0.3333, 0.0703], ["C", 0.0, 0.6667, 0.0703], ["C", 0.0, 0.1667, 0.0703], ["Si", 0.1667, 0.5, 0.1127], ["Si", 0.3333, 0.8333, 0.1127], ["Si", 0.1667, 1.0, 0.1127], ["Si", 0.3333, 0.3333, 0.1127], ["Si", 0.5, 0.6667, 0.1127], ["Si", 0.5, 0.1667, 0.1127], ["Si", 0.6667, 0.5, 0.1127], ["Si", 0.8333, 0.8333, 0.1127], ["Si", 0.6667, 1.0, 0.1127], ["Si", 0.8333, 0.3333, 0.1127], ["Si", 0.0, 0.6667, 0.1127], ["Si", 0.0, 0.1667, 0.1127], ["C", 0.1667, 0.6667, 0.1269], ["C", 0.3333, 0.0, 0.1269], ["C", 0.1667, 0.1667, 0.1269], ["C", 0.3333, 0.5, 0.1269], ["C", 0.5, 0.8333, 0.1269], ["C", 0.5, 0.3333, 0.1269], ["C", 0.6667, 0.6667, 0.1269], ["C", 0.8333, 0.0, 0.1269], ["C", 0.6667, 0.1667, 0.1269], ["C", 0.8333, 0.5, 0.1269], ["C", 0.0, 0.8333, 0.1269], ["C", 0.0, 0.3333, 0.1269], ["Si", 0.1667, 0.6667, 0.1691], ["Si", 0.3333, 0.0, 0.1691], ["Si", 0.1667, 0.1667, 0.1691], ["Si", 0.3333, 0.5, 0.1691], ["Si", 0.5, 0.8333, 0.1691], ["Si", 0.5, 0.3333, 0.1691], ["Si", 0.6667, 0.6667, 0.1691], ["Si", 0.8333, 0.0, 0.1691], ["Si", 0.6667, 0.1667, 0.1691], ["Si", 0.8333, 0.5, 0.1691], ["Si", 0.0, 0.8333, 0.1691], ["Si", 0.0, 0.3333, 0.1691], ["C", 1.0, 0.5, 0.1831], ["C", 0.1667, 0.8333, 0.1831], ["C", 0.0, 0.0, 0.1831], ["C", 0.1667, 0.3333, 0.1831], ["C", 0.3333, 0.6667, 0.1831], ["C", 0.3333, 0.1667, 0.1831], ["C", 0.5, 0.5, 0.1831], ["C", 0.6667, 0.8333, 0.1831], ["C", 0.5, 1.0, 0.1831], ["C", 0.6667, 0.3333, 0.1831], ["C", 0.8333, 0.6667, 0.1831], ["C", 0.8333, 0.1667, 0.1831], ["Si", 1.0, 0.5, 0.2255], ["Si", 0.1667, 0.8333, 0.2255], ["Si", 0.0, 0.0, 0.2255], ["Si", 0.1667, 0.3333, 0.2255], ["Si", 0.3333, 0.6667, 0.2255], ["Si", 0.3333, 0.1667, 0.2255], ["Si", 0.5, 0.5, 0.2255], ["Si", 0.6667, 0.8333, 0.2255], ["Si", 0.5, 1.0, 0.2255], ["Si", 0.6667, 0.3333, 0.2255], ["Si", 0.8333, 0.6667, 0.2255], ["Si", 0.8333, 0.1667, 0.2255], ["C", 0.1667, 0.6667, 0.2396], ["C", 0.3333, 0.0, 0.2396], ["C", 0.1667, 0.1667, 0.2396], ["C", 0.3333, 0.5, 0.2396], ["C", 0.5, 0.8333, 0.2396], ["C", 0.5, 0.3333, 0.2396], ["C", 0.6667, 0.6667, 0.2396], ["C", 0.8333, 0.0, 0.2396], ["C", 0.6667, 0.1667, 0.2396], ["C", 0.8333, 0.5, 0.2396], ["C", 0.0, 0.8333, 0.2396], ["C", 0.0, 0.3333, 0.2396], ["H", 0.1667, 0.6667, 0.2636], ["H", 0.3333, 0.0, 0.2636], ["H", 0.1667, 0.1667, 0.2636], ["H", 0.3333, 0.5, 0.2636], ["H", 0.5, 0.8333, 0.2636], ["H", 0.5, 0.3333, 0.2636], ["H", 0.6667, 0.6667, 0.2636], ["H", 0.8333, 0.0, 0.2636], ["H", 0.6667, 0.1667, 0.2636], ["H", 0.8333, 0.5, 0.2636], ["H", 0.0, 0.8333, 0.2636], ["H", 0.0, 0.3333, 0.2636], ["O", 0.6364, 0.2797, 0.7546], ["Hf", 0.8404, 0.3413, 0.6819], ["Hf", 0.6158, 0.8463, 0.8788], ["Hf", 0.2653, 0.4644, 0.8804], ["Hf", 0.3266, 0.8781, 0.6827], ["O", 0.489, 0.9835, 0.6507], ["N", 0.1445, 0.5717, 0.8109], ["O", 0.3523, 0.1931, 0.9642], ["O", 0.4875, 0.8351, 0.9136], ["N", 0.9218, 0.2618, 0.7809], ["O", 0.1438, 0.2992, 0.6501], ["Al", 0.2157, 0.6194, 0.773], ["O", 0.1365, 0.1763, 0.8051], ["O", 0.6028, 0.9125, 0.8332], ["Hf", 0.6517, 0.5045, 0.7283], ["Al", 0.4287, 0.5439, 0.7756], ["Al", 0.5022, 0.698, 0.9379], ["O", 0.0926, 0.5181, 0.7433], ["O", 0.8719, 0.2051, 0.9607], ["Hf", 0.0771, 0.3488, 0.8134], ["O", 0.3565, 0.8477, 0.806], ["O", 0.4979, 0.5233, 0.9639], ["O", 0.3575, 0.0454, 0.712], ["O", 0.6501, 0.1683, 0.8286], ["N", 0.1828, 0.0478, 0.8656], ["Al", 0.2316, 0.1132, 0.7221], ["O", 0.6606, 0.1442, 0.6969], ["O", 0.3584, 0.7021, 0.9618], ["O", 0.1039, 0.2824, 0.8548], ["O", 0.6476, 0.8348, 0.6499], ["O", 0.327, 0.6671, 0.651], ["Hf", 0.0335, 0.0997, 0.8827], ["O", 0.6832, 0.8588, 0.7574], ["Al", 0.0486, 0.0386, 0.7788], ["O", 0.3751, 0.5321, 0.9179], ["N", 0.8648, 0.74, 0.7244], ["O", 0.5343, 0.3187, 0.7034], ["O", 0.687, 0.2228, 0.8937], ["O", 0.8342, 0.4765, 0.7132], ["O", 0.8076, 0.9718, 0.6976], ["Al", 0.0719, 0.6026, 0.8933], ["O", 0.3556, 0.9041, 0.8583], ["Hf", 0.9944, 0.6438, 0.7377], ["Al", 0.7736, 0.2124, 0.8615], ["Al", 0.6712, 0.9979, 0.6777], ["N", 0.4878, 0.835, 0.7001], ["O", 0.4722, 0.6432, 0.8644], ["O", 0.759, 0.7992, 0.8497], ["Hf", 0.3519, 0.3458, 0.9375], ["O", 0.4934, 0.3301, 0.9127], ["N", 0.8413, 0.6728, 0.9623], ["Hf", 0.0288, 0.1548, 0.6817], ["Hf", 0.8416, 0.8356, 0.9405], ["O", 0.3773, 0.0268, 0.9141], ["O", 0.6676, 0.7405, 0.9109], ["O", 0.5055, 0.9974, 0.7515], ["Al", 0.3408, 0.8622, 0.9372], ["O", 0.9827, 0.9799, 0.6493], ["O", 0.6943, 0.3588, 0.9608], ["O", 0.9733, 0.4755, 0.6502], ["O", 0.8655, 0.5138, 0.7885], ["Al", 0.8326, 0.9015, 0.7324], ["Hf", 0.8575, 0.6918, 0.8725], ["Al", 0.5494, 0.5551, 0.8439], ["Hf", 0.558, 0.1979, 0.9267], ["O", 0.6947, 0.5298, 0.8523], ["O", 0.8216, 0.0756, 0.8739], ["O", 0.8376, 0.6729, 0.6502], ["O", 0.9067, 0.8879, 0.7945], ["O", 0.2059, 0.2632, 0.7158], ["O", 0.1171, 0.7498, 0.7017], ["O", 0.173, 0.7676, 0.7634], ["Hf", 0.9775, 0.8093, 0.6804], ["O", 0.9009, 0.3665, 0.8377], ["O", 0.3504, 0.1809, 0.6502], ["O", 0.6615, 0.3374, 0.6496], ["O", 0.9745, 0.0719, 0.747], ["O", 0.4945, 0.4881, 0.6502], ["O", 0.3922, 0.1018, 0.8106], ["Al", 0.4869, 0.995, 0.8299], ["O", 0.1721, 0.3551, 0.964], ["O", 0.9928, 0.0045, 0.9631], ["N", 0.9661, 0.2837, 0.7034], ["O", 0.3835, 0.3892, 0.8472], ["Al", 0.8512, 0.5262, 0.9454], ["O", 0.5512, 0.6285, 0.8067], ["Hf", 0.061, 0.3077, 0.7426], ["O", 0.399, 0.6849, 0.7603], ["Al", 0.5029, 0.3307, 0.6653], ["O", 0.5192, 0.4654, 0.7604], ["O", 0.5638, 0.5975, 0.7058], ["O", 0.8913, 0.5718, 0.9069], ["Al", 0.2315, 0.7308, 0.8385], ["O", 0.6637, 0.8268, 0.9634], ["Al", 0.0261, 0.361, 0.9451], ["Hf", 0.3308, 0.9654, 0.7743], ["O", 0.5033, 0.0179, 0.9612], ["O", 0.2028, 0.847, 0.9633], ["O", 0.0667, 0.4404, 0.9091], ["Al", 0.2526, 0.9381, 0.8853], ["O", 0.2096, 0.6056, 0.8679], ["O", 0.8144, 0.1456, 0.6513], ["O", 0.9437, 0.8915, 0.9002], ["O", 0.0917, 0.0073, 0.6979], ["Al", 0.5515, 0.1634, 0.7237], ["Hf", 0.2862, 0.1852, 0.8331], ["Al", 0.5251, 0.8445, 0.7412], ["O", 0.1679, 0.8448, 0.6502], ["Al", 0.9667, 0.5503, 0.8229], ["O", 0.1745, 0.2554, 0.9089], ["Hf", 0.7575, 0.2955, 0.7904], ["Hf", 0.4949, 0.6735, 0.6749], ["N", 0.0285, 0.6918, 0.8518], ["Hf", 0.7115, 0.8379, 0.8079], ["O", 0.2362, 0.4285, 0.7776], ["O", 0.187, 0.7768, 0.9078], ["O", 0.9917, 0.4982, 0.963], ["O", 0.2046, 0.0492, 0.76]]}, "structure_after_r2scan": {"lattice_angstrom": [[9.228, 5.328, 0.0], [-9.228, 5.328, 0.0], [0.0, 0.0, 44.666]], "sites_fractional": [["Si", 0.9921, 0.491, 0.6147], ["Si", 0.1625, 0.8308, 0.6129], ["Si", 0.9947, 0.9918, 0.6129], ["Si", 0.1589, 0.3223, 0.6145], ["Si", 0.3259, 0.6618, 0.6141], ["Si", 0.3299, 0.1623, 0.6136], ["Si", 0.4947, 0.4923, 0.6125], ["Si", 0.6611, 0.8295, 0.6125], ["Si", 0.4937, 0.9941, 0.6135], ["Si", 0.6647, 0.3302, 0.6128], ["Si", 0.8301, 0.6621, 0.6136], ["Si", 0.8271, 0.1581, 0.614], ["C", 0.1604, 0.6611, 0.6006], ["C", 0.3299, 0.9964, 0.5994], ["C", 0.1627, 0.1599, 0.5995], ["C", 0.3272, 0.4944, 0.6008], ["C", 0.4941, 0.8281, 0.5993], ["C", 0.4972, 0.3289, 0.5989], ["C", 0.662, 0.6623, 0.6001], ["C", 0.8287, 0.9945, 0.5994], ["C", 0.6624, 0.1615, 0.6001], ["C", 0.83, 0.4963, 0.5994], ["C", 0.996, 0.8278, 0.5989], ["C", 0.9946, 0.3262, 0.6001], ["Si", 0.1654, 0.6654, 0.5576], ["Si", 0.3328, 0.9996, 0.5572], ["Si", 0.166, 0.1654, 0.5573], ["Si", 0.3319, 0.499, 0.5577], ["Si", 0.4987, 0.8324, 0.5571], ["Si", 0.4996, 0.3326, 0.5569], ["Si", 0.666, 0.6659, 0.5573], ["Si", 0.8326, 0.9994, 0.5571], ["Si", 0.666, 0.1658, 0.5574], ["Si", 0.833, 0.4996, 0.5573], ["Si", 0.9996, 0.8324, 0.557], ["Si", 0.9988, 0.3318, 0.5576], ["C", 0.1667, 0.5, 0.5432], ["C", 0.3333, 0.8333, 0.5432], ["C", 0.1667, 1.0, 0.5432], ["C", 0.3333, 0.3333, 0.5432], ["C", 0.5, 0.6667, 0.5432], ["C", 0.5, 0.1667, 0.5432], ["C", 0.6667, 0.5, 0.5432], ["C", 0.8333, 0.8333, 0.5432], ["C", 0.6667, 1.0, 0.5432], ["C", 0.8333, 0.3333, 0.5432], ["C", 0.0, 0.6667, 0.5432], ["C", 0.0, 0.1667, 0.5432], ["Si", 0.1667, 0.5, 0.5008], ["Si", 0.3333, 0.8333, 0.5008], ["Si", 0.1667, 1.0, 0.5008], ["Si", 0.3333, 0.3333, 0.5008], ["Si", 0.5, 0.6667, 0.5008], ["Si", 0.5, 0.1667, 0.5008], ["Si", 0.6667, 0.5, 0.5008], ["Si", 0.8333, 0.8333, 0.5008], ["Si", 0.6667, 1.0, 0.5008], ["Si", 0.8333, 0.3333, 0.5008], ["Si", 0.0, 0.6667, 0.5008], ["Si", 0.0, 0.1667, 0.5008], ["C", 0.1667, 0.6667, 0.4867], ["C", 0.3333, 0.0, 0.4867], ["C", 0.1667, 0.1667, 0.4867], ["C", 0.3333, 0.5, 0.4867], ["C", 0.5, 0.8333, 0.4867], ["C", 0.5, 0.3333, 0.4867], ["C", 0.6667, 0.6667, 0.4867], ["C", 0.8333, 0.0, 0.4867], ["C", 0.6667, 0.1667, 0.4867], ["C", 0.8333, 0.5, 0.4867], ["C", 0.0, 0.8333, 0.4867], ["C", 0.0, 0.3333, 0.4867], ["Si", 0.1667, 0.6667, 0.4444], ["Si", 0.3333, 0.0, 0.4444], ["Si", 0.1667, 0.1667, 0.4444], ["Si", 0.3333, 0.5, 0.4444], ["Si", 0.5, 0.8333, 0.4444], ["Si", 0.5, 0.3333, 0.4444], ["Si", 0.6667, 0.6667, 0.4444], ["Si", 0.8333, 0.0, 0.4444], ["Si", 0.6667, 0.1667, 0.4444], ["Si", 0.8333, 0.5, 0.4444], ["Si", 0.0, 0.8333, 0.4444], ["Si", 0.0, 0.3333, 0.4444], ["C", 1.0, 0.5, 0.4305], ["C", 0.1667, 0.8333, 0.4305], ["C", 0.0, 0.0, 0.4305], ["C", 0.1667, 0.3333, 0.4305], ["C", 0.3333, 0.6667, 0.4305], ["C", 0.3333, 0.1667, 0.4305], ["C", 0.5, 0.5, 0.4305], ["C", 0.6667, 0.8333, 0.4305], ["C", 0.5, 1.0, 0.4305], ["C", 0.6667, 0.3333, 0.4305], ["C", 0.8333, 0.6667, 0.4305], ["C", 0.8333, 0.1667, 0.4305], ["Si", 1.0, 0.5, 0.3881], ["Si", 0.1667, 0.8333, 0.3881], ["Si", 0.0, 0.0, 0.3881], ["Si", 0.1667, 0.3333, 0.3881], ["Si", 0.3333, 0.6667, 0.3881], ["Si", 0.3333, 0.1667, 0.3881], ["Si", 0.5, 0.5, 0.3881], ["Si", 0.6667, 0.8333, 0.3881], ["Si", 0.5, 1.0, 0.3881], ["Si", 0.6667, 0.3333, 0.3881], ["Si", 0.8333, 0.6667, 0.3881], ["Si", 0.8333, 0.1667, 0.3881], ["C", 0.1667, 0.6667, 0.3739], ["C", 0.3333, 0.0, 0.3739], ["C", 0.1667, 0.1667, 0.3739], ["C", 0.3333, 0.5, 0.3739], ["C", 0.5, 0.8333, 0.3739], ["C", 0.5, 0.3333, 0.3739], ["C", 0.6667, 0.6667, 0.3739], ["C", 0.8333, 0.0, 0.3739], ["C", 0.6667, 0.1667, 0.3739], ["C", 0.8333, 0.5, 0.3739], ["C", 0.0, 0.8333, 0.3739], ["C", 0.0, 0.3333, 0.3739], ["H", 0.1667, 0.6667, 0.35], ["H", 0.3333, 0.0, 0.35], ["H", 0.1667, 0.1667, 0.35], ["H", 0.3333, 0.5, 0.35], ["H", 0.5, 0.8333, 0.35], ["H", 0.5, 0.3333, 0.35], ["H", 0.6667, 0.6667, 0.35], ["H", 0.8333, 0.0, 0.35], ["H", 0.6667, 0.1667, 0.35], ["H", 0.8333, 0.5, 0.35], ["H", 0.0, 0.8333, 0.35], ["H", 0.0, 0.3333, 0.35], ["Si", 0.0036, 0.5041, 0.0014], ["Si", 0.1753, 0.8389, 0.9988], ["Si", 0.0024, 0.0031, 0.9997], ["Si", 0.1707, 0.3389, 0.0014], ["Si", 0.3378, 0.6738, 0.9991], ["Si", 0.338, 0.17, 0.0009], ["Si", 0.5043, 0.5076, 0.0006], ["Si", 0.6673, 0.8359, 0.0008], ["Si", 0.5033, 0.0058, 0.9986], ["Si", 0.6723, 0.3385, 0.9994], ["Si", 0.8381, 0.6714, 0.0007], ["Si", 0.8407, 0.1733, 0.9978], ["C", 0.17, 0.6695, 0.0137], ["C", 0.3385, 0.005, 0.0144], ["C", 0.1695, 0.1702, 0.0137], ["C", 0.3369, 0.506, 0.0142], ["C", 0.5026, 0.8389, 0.0138], ["C", 0.5059, 0.3394, 0.0136], ["C", 0.6706, 0.6713, 0.0148], ["C", 0.8352, 0.0044, 0.0132], ["C", 0.6718, 0.1712, 0.0123], ["C", 0.8366, 0.5031, 0.0143], ["C", 0.0063, 0.8382, 0.0137], ["C", 0.0034, 0.3374, 0.0145], ["Si", 0.1674, 0.667, 0.0561], ["Si", 0.3341, 0.0006, 0.0562], ["Si", 0.1667, 0.1666, 0.0562], ["Si", 0.3338, 0.5014, 0.0564], ["Si", 0.5002, 0.8344, 0.0561], ["Si", 0.5015, 0.3344, 0.0561], ["Si", 0.6672, 0.6673, 0.0566], ["Si", 0.8333, 0.0009, 0.0559], ["Si", 0.6674, 0.1671, 0.0555], ["Si", 0.8335, 0.5003, 0.0565], ["Si", 0.0015, 0.8343, 0.0559], ["Si", 0.0003, 0.3337, 0.0565], ["C", 0.1667, 0.5, 0.0703], ["C", 0.3333, 0.8333, 0.0703], ["C", 0.1667, 1.0, 0.0703], ["C", 0.3333, 0.3333, 0.0703], ["C", 0.5, 0.6667, 0.0703], ["C", 0.5, 0.1667, 0.0703], ["C", 0.6667, 0.5, 0.0703], ["C", 0.8333, 0.8333, 0.0703], ["C", 0.6667, 1.0, 0.0703], ["C", 0.8333, 0.3333, 0.0703], ["C", 0.0, 0.6667, 0.0703], ["C", 0.0, 0.1667, 0.0703], ["Si", 0.1667, 0.5, 0.1127], ["Si", 0.3333, 0.8333, 0.1127], ["Si", 0.1667, 1.0, 0.1127], ["Si", 0.3333, 0.3333, 0.1127], ["Si", 0.5, 0.6667, 0.1127], ["Si", 0.5, 0.1667, 0.1127], ["Si", 0.6667, 0.5, 0.1127], ["Si", 0.8333, 0.8333, 0.1127], ["Si", 0.6667, 1.0, 0.1127], ["Si", 0.8333, 0.3333, 0.1127], ["Si", 0.0, 0.6667, 0.1127], ["Si", 0.0, 0.1667, 0.1127], ["C", 0.1667, 0.6667, 0.1269], ["C", 0.3333, 0.0, 0.1269], ["C", 0.1667, 0.1667, 0.1269], ["C", 0.3333, 0.5, 0.1269], ["C", 0.5, 0.8333, 0.1269], ["C", 0.5, 0.3333, 0.1269], ["C", 0.6667, 0.6667, 0.1269], ["C", 0.8333, 0.0, 0.1269], ["C", 0.6667, 0.1667, 0.1269], ["C", 0.8333, 0.5, 0.1269], ["C", 0.0, 0.8333, 0.1269], ["C", 0.0, 0.3333, 0.1269], ["Si", 0.1667, 0.6667, 0.1691], ["Si", 0.3333, 0.0, 0.1691], ["Si", 0.1667, 0.1667, 0.1691], ["Si", 0.3333, 0.5, 0.1691], ["Si", 0.5, 0.8333, 0.1691], ["Si", 0.5, 0.3333, 0.1691], ["Si", 0.6667, 0.6667, 0.1691], ["Si", 0.8333, 0.0, 0.1691], ["Si", 0.6667, 0.1667, 0.1691], ["Si", 0.8333, 0.5, 0.1691], ["Si", 0.0, 0.8333, 0.1691], ["Si", 0.0, 0.3333, 0.1691], ["C", 1.0, 0.5, 0.1831], ["C", 0.1667, 0.8333, 0.1831], ["C", 0.0, 0.0, 0.1831], ["C", 0.1667, 0.3333, 0.1831], ["C", 0.3333, 0.6667, 0.1831], ["C", 0.3333, 0.1667, 0.1831], ["C", 0.5, 0.5, 0.1831], ["C", 0.6667, 0.8333, 0.1831], ["C", 0.5, 1.0, 0.1831], ["C", 0.6667, 0.3333, 0.1831], ["C", 0.8333, 0.6667, 0.1831], ["C", 0.8333, 0.1667, 0.1831], ["Si", 1.0, 0.5, 0.2255], ["Si", 0.1667, 0.8333, 0.2255], ["Si", 0.0, 0.0, 0.2255], ["Si", 0.1667, 0.3333, 0.2255], ["Si", 0.3333, 0.6667, 0.2255], ["Si", 0.3333, 0.1667, 0.2255], ["Si", 0.5, 0.5, 0.2255], ["Si", 0.6667, 0.8333, 0.2255], ["Si", 0.5, 1.0, 0.2255], ["Si", 0.6667, 0.3333, 0.2255], ["Si", 0.8333, 0.6667, 0.2255], ["Si", 0.8333, 0.1667, 0.2255], ["C", 0.1667, 0.6667, 0.2396], ["C", 0.3333, 0.0, 0.2396], ["C", 0.1667, 0.1667, 0.2396], ["C", 0.3333, 0.5, 0.2396], ["C", 0.5, 0.8333, 0.2396], ["C", 0.5, 0.3333, 0.2396], ["C", 0.6667, 0.6667, 0.2396], ["C", 0.8333, 0.0, 0.2396], ["C", 0.6667, 0.1667, 0.2396], ["C", 0.8333, 0.5, 0.2396], ["C", 0.0, 0.8333, 0.2396], ["C", 0.0, 0.3333, 0.2396], ["H", 0.1667, 0.6667, 0.2636], ["H", 0.3333, 0.0, 0.2636], ["H", 0.1667, 0.1667, 0.2636], ["H", 0.3333, 0.5, 0.2636], ["H", 0.5, 0.8333, 0.2636], ["H", 0.5, 0.3333, 0.2636], ["H", 0.6667, 0.6667, 0.2636], ["H", 0.8333, 0.0, 0.2636], ["H", 0.6667, 0.1667, 0.2636], ["H", 0.8333, 0.5, 0.2636], ["H", 0.0, 0.8333, 0.2636], ["H", 0.0, 0.3333, 0.2636], ["O", 0.6294, 0.2626, 0.7548], ["Hf", 0.8415, 0.3283, 0.6818], ["Hf", 0.6065, 0.8264, 0.8793], ["Hf", 0.2612, 0.4461, 0.8806], ["Hf", 0.3287, 0.8625, 0.6815], ["O", 0.4849, 0.9794, 0.6505], ["N", 0.1324, 0.5508, 0.8109], ["O", 0.3497, 0.1843, 0.9646], ["O", 0.4824, 0.8209, 0.914], ["N", 0.9133, 0.2418, 0.7815], ["O", 0.1466, 0.2986, 0.6505], ["Al", 0.2087, 0.6025, 0.7735], ["O", 0.1311, 0.1573, 0.8051], ["O", 0.5951, 0.8897, 0.8322], ["Hf", 0.6491, 0.4886, 0.7284], ["Al", 0.423, 0.5257, 0.7761], ["Al", 0.4968, 0.6836, 0.9387], ["O", 0.0866, 0.5001, 0.7438], ["O", 0.867, 0.1975, 0.9614], ["Hf", 0.0687, 0.3286, 0.814], ["O", 0.345, 0.8259, 0.8061], ["O", 0.4944, 0.5171, 0.9639], ["O", 0.3589, 0.0277, 0.7131], ["O", 0.6415, 0.146, 0.83], ["N", 0.179, 0.0293, 0.8659], ["Al", 0.2364, 0.1017, 0.7225], ["O", 0.6626, 0.1312, 0.6975], ["O", 0.3547, 0.6935, 0.9621], ["O", 0.0991, 0.259, 0.855], ["O", 0.6475, 0.8295, 0.6502], ["O", 0.3286, 0.6682, 0.6517], ["Hf", 0.0309, 0.0819, 0.8833], ["O", 0.6806, 0.8381, 0.7573], ["Al", 0.0449, 0.0194, 0.7788], ["O", 0.3678, 0.5187, 0.9182], ["N", 0.8694, 0.7299, 0.7239], ["O", 0.527, 0.3037, 0.7036], ["O", 0.6831, 0.2035, 0.8949], ["O", 0.8296, 0.4581, 0.7134], ["O", 0.8129, 0.96, 0.6973], ["Al", 0.0677, 0.5845, 0.8936], ["O", 0.3502, 0.8819, 0.8587], ["Hf", 0.9977, 0.6324, 0.7351], ["Al", 0.7667, 0.1901, 0.8626], ["Al", 0.6776, 0.988, 0.6785], ["N", 0.4901, 0.8237, 0.7007], ["O", 0.4657, 0.6229, 0.8648], ["O", 0.7483, 0.7732, 0.85], ["Hf", 0.3493, 0.3348, 0.9378], ["O", 0.4922, 0.319, 0.9135], ["N", 0.8382, 0.665, 0.9625], ["Hf", 0.0386, 0.1498, 0.682], ["Hf", 0.8363, 0.8254, 0.9408], ["O", 0.3732, 0.0125, 0.9142], ["O", 0.6596, 0.7249, 0.9116], ["O", 0.5083, 0.9815, 0.7532], ["Al", 0.3367, 0.8483, 0.9379], ["O", 0.9849, 0.9775, 0.6492], ["O", 0.6904, 0.3498, 0.9613], ["O", 0.9727, 0.47, 0.6507], ["O", 0.8435, 0.484, 0.7926], ["Al", 0.8307, 0.8859, 0.7322], ["Hf", 0.8528, 0.6718, 0.8734], ["Al", 0.5457, 0.5367, 0.8447], ["Hf", 0.5535, 0.1836, 0.9274], ["O", 0.6878, 0.5082, 0.8544], ["O", 0.8129, 0.0519, 0.8742], ["O", 0.8361, 0.6692, 0.65], ["O", 0.9041, 0.8704, 0.7953], ["O", 0.2048, 0.2497, 0.7171], ["O", 0.1178, 0.735, 0.6999], ["O", 0.1688, 0.7509, 0.7628], ["Hf", 0.9808, 0.8047, 0.6795], ["O", 0.8969, 0.3419, 0.8394], ["O", 0.3479, 0.1763, 0.65], ["O", 0.6591, 0.3313, 0.6499], ["O", 0.9707, 0.0547, 0.7473], ["O", 0.4935, 0.4812, 0.6502], ["O", 0.3846, 0.0802, 0.811], ["Al", 0.4788, 0.9723, 0.8299], ["O", 0.1686, 0.3464, 0.9642], ["O", 0.9861, 0.9941, 0.9632], ["N", 0.9676, 0.2717, 0.7034], ["O", 0.379, 0.3696, 0.8479], ["Al", 0.8471, 0.5161, 0.9462], ["O", 0.5443, 0.6057, 0.8073], ["Hf", 0.0565, 0.2909, 0.7436], ["O", 0.3931, 0.6669, 0.7608], ["Al", 0.5007, 0.323, 0.6655], ["O", 0.5144, 0.45, 0.7599], ["O", 0.5658, 0.5866, 0.7056], ["O", 0.8874, 0.5546, 0.9078], ["Al", 0.2224, 0.7088, 0.8385], ["O", 0.6605, 0.8189, 0.9636], ["Al", 0.0212, 0.3506, 0.9458], ["Hf", 0.3279, 0.9474, 0.774], ["O", 0.5013, 0.0098, 0.9617], ["O", 0.2012, 0.8402, 0.9637], ["O", 0.0605, 0.4222, 0.9094], ["Al", 0.249, 0.9191, 0.8857], ["O", 0.2042, 0.5853, 0.8679], ["O", 0.8126, 0.1394, 0.6513], ["O", 0.937, 0.872, 0.9002], ["O", 0.1, 0.9994, 0.6975], ["Al", 0.5508, 0.1467, 0.724], ["Hf", 0.2807, 0.1671, 0.8332], ["Al", 0.5226, 0.8272, 0.7421], ["O", 0.1665, 0.8405, 0.6499], ["Al", 0.9551, 0.5245, 0.8247], ["O", 0.174, 0.2381, 0.9091], ["Hf", 0.7452, 0.2712, 0.7913], ["Hf", 0.4967, 0.6643, 0.6751], ["N", 0.0226, 0.6697, 0.8531], ["Hf", 0.7066, 0.8154, 0.8084], ["O", 0.2306, 0.4109, 0.7784], ["O", 0.1841, 0.7586, 0.9084], ["O", 0.9892, 0.4903, 0.9634], ["O", 0.2021, 0.0326, 0.7599]]}, "definitions": "The barrier for holes is the channel's valence edge less the insulator's, and that for electrons is the insulator's conduction edge less the channel's. By our own rule, the glass's valence edge passes over one filled level for every 20 anions, which in oxides usually puts it 0.2 to 0.7 eV under the highest, and with nitrogen can put it further. Its conduction edge passes over up to as many empty levels that are spread over fewer than ten atoms.", "run_times": ["r²SCAN and HSE06 on the channel's crystal (8 atoms): 8 s on 16 vCPUs (Intel Xeon).", "melt, quench and vibrations of the glass with PET-MAD, 6 runs (112 atoms): 1,191 to 1,265 s each on 4 vCPUs (Intel Xeon).", "r²SCAN relaxation of the glass in the DFT code, 6 runs (112 atoms): 150 to 450 s each on 16 vCPUs (AMD EPYC).", "levels of the glass in the DFT code, once with HSE06 and twice with dielectric-dependent PBE0, 6 runs (112 atoms): 351 to 1,227 s each on 16 vCPUs (AMD EPYC, Intel Xeon).", "melt and quench of the insulator on the channel with PET-MAD, 10 runs (286 atoms): 765 to 1,638 s each on 16 vCPUs (AMD EPYC, Intel Xeon).", "r²SCAN relaxation of the stack in the DFT code, 10 runs (382 atoms): 304 to 723 s each on 16 vCPUs (Intel Xeon)."]}